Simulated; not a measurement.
{"formula": "La4Au2N", "space_group": "Cmce", "property": "plasma frequency and Fermi velocity", "method": {"name": "r²SCAN", "program": "The DFT code and BoltzTraP2 26.3.1", "known_error": "In our tests on 28 metals, its plasma frequencies missed the measured ones by 13% in the median and were mostly too high, most of all in the magnets Fe and FeSn, at 1.7 and 2.6 times the measured."}, "notes": ["BoltzTraP2 interpolated the bands from 1718 irreducible k-points. The sums over the Fermi surface are at 300 K, without spin–orbit coupling. The plasma frequency is Drude's, unscreened. All electrons are taken to have one mean free path λ, which isn't calculated. Correlations that make electrons heavier are left out."], "structure": {"cell": {"a": 7.221, "b": 14.675, "c": 7.302}, "sites": [["La", "8e", 0.25, 0.022, 0.25], ["La", "8f", 0, 0.1755, 0.9393], ["Au", "8f", 0, 0.1251, 0.5311], ["N", "4a", 0, 0, 0]], "relaxed_in": "r²SCAN", "starting_structure": "a calculated one from the Alexandria database"}, "values": {"plasma_frequency_eV": 2.46, "rms_fermi_velocity_1e5_m_per_s": 3.11, "resistivity_times_mean_free_path_1e-16_ohm_m2": 27.5, "lowest_plasma_frequency_eV": 1.29, "highest_plasma_frequency_eV": 3.1, "resistivity_times_mean_free_path_along_best_axis_1e-16_ohm_m2": 17.8, "resistivity_times_mean_free_path_along_worst_axis_1e-16_ohm_m2": 77.9}, "ground_state": {"method": "r²SCAN", "program": "dft", "energy_above_hull_meV_per_atom": 40, "magnetic_order": "none"}, "notes_on_the_results": {"notes": ["The plasma frequency is 3.10 eV along c, 2.62 along a and 1.29 along b, with a root mean square of 2.46. On their own k-mesh, these sums have 0.66 states per eV and atom at the Fermi level.", "The resistivity times λ is 17.8 × 10⁻¹⁶ Ω m² along c, 25.1 along a and 77.9 along b, with a harmonic mean of 27.5."]}, "run_times": {"this_property": ["r²SCAN single point with band energies, 10 runs (14 atoms, 144 k-points): from 16 s (bands at 42 k-points) to 93 s (bands at 859 k-points) on 16 vCPUs (AMD EPYC), summing to 8.1 min.", "BoltzTraP2, band interpolation and Boltzmann transport, 5 runs (14 atoms, 9 bands): from 3 s (42 irreducible k-points) to 21 s (1,718 irreducible k-points) on 4 vCPUs (AMD EPYC), summing to 37 s.", "Together these used 2.2 vCPU-hours."]}}